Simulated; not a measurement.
{"kind": "a ferroelectric domain wall's energy and its barrier to moving", "material": "GaN", "phase": "wurtzite (P6₃mc), whose non-polar parent has flat hexagonal layers. That phase is assumed, and needn't be the stable one, nor switch in practice", "condition": "a bulk crystal strained across its polar axis, by +3% in both directions, with c relaxed, as in a film", "wall": "180° wall on (10-10), the zigzag inversion boundary IDB*", "method": "Plane-wave PAW DFT at 0 K, with no applied field and no zero-point energy, in our DFT code, whose builds are named with the runs below. The main method is r²SCAN+rVV10, on whose forces the structures were relaxed. The periodic cell has 36 sites and two walls, and is 26 Å long. Its first two vectors are the single domain's, and its third was free, under that domain's own stress, so that the energies are enthalpies. The two domains were joined at a plane and relaxed, from 3 starts. The learned potential PET-MAD then relaxed 15 shaken or shifted copies of one wall, and found no other low form that passed our tests. The step is a climbing elastic band of 7 images, on which one wall moves by 2.83 Å to its next like place, everywhere at once. PET-MAD relaxed 4 starting paths, and DFT 1 of them, with steps that the potential proposed. All that was done again in r²SCAN and PBEsol, each from its own relaxed crystal. The values in LDA and HSE06 are single points on the main method's structures, stretched to each one's own lattice, which tend to agree better than separate relaxations would. Our DFT code's energies are on a 4×6×1 k-mesh through Γ, where the relaxations had it shifted, at a cutoff of 540 eV (510 in HSE06). Its search for lower electronic states was on for each of those points, which were closed shells, without spin. A real wall moves far more easily, by small nuclei and with the help of heat.", "numerical_checks": "In a few early wurtzites and PbTiO₃, VASP's wall energies and barriers on the same structures lay within 3% of these. In 19 walls a search three times as wide changed no energy by over 0.1%, and lowered no barrier by over 3.4 mJ/m² (7%). In short cells of 17 wurtzites and PbTiO₃ the RPA's wall energies lay 3 to 14% over r²SCAN's, and its barriers within 9%. In AgI, CuI and CuBr its energies were 25 to 290% higher, and its barriers up to 41%. In nine fluorites its energies lay within 3%, but for the Pbca wall's, which were about 10 mJ/m² (35 to 71%) lower, and its barriers were up to 54% higher. In longer cells GaN's values moved by under 1%, and the energy and barrier of PbTiO₃'s 90° wall by 1.5 and 11%.", "series": ["The 180° wall on (10-10), the zigzag inversion boundary IDB*, in bulk GaN that is strained across its polar axis, changing the biaxial strain"], "lab_check": "No measured barrier or binding energy was found, nor any directly measured wall energy, so those are unchecked. The main method met five of six marks on walls' structure and gap, which were set beforehand. At GaN's (10-10) wall one domain's Ga layers lie 7.5 pm along c from the other's N layers, against a measured 8 ± 1 (7% less), and the wall expands by 4.7 pm, against 0 ± 4, which is the miss (1.7% of the planes' spacing; Labat et al., doi:10.1021/acsnano.5b03857). That plane is lower than (11-20), as is seen. The gap there is unchanged within 0.4%, where luminescence suggests a fall of 0.55% (arXiv:1607.04036). That met its mark only barely, so small changes of a gap shouldn't be trusted. In GaN with 31% Sc, the steps between facing columns are 2% larger for the metals, and 15% smaller for N, than those imaged in a film that its authors modelled at that share (arXiv:2312.08645).", "wall_energy_mJ_per_m2": {"r²SCAN+rVV10": 285.6, "r²SCAN": 269.6, "PBEsol": 265.0, "LDA": 289.0, "HSE06": 260.9}, "barrier_to_one_step_mJ_per_m2": {"r²SCAN+rVV10": 444.2, "r²SCAN": 444.3, "PBEsol": 423.9, "LDA": 449.1, "HSE06": 445.1}, "agreement": "The methods agree on the sign of the wall's energy, and span 10% of the largest value. The methods agree on the sign of the barrier, and span 6% of the largest value.", "frame": "The wall lies in the xy plane, with the domain A above it and B below, and a step moves it upwards, so that B grows. From the non-polar parent, A's cations are shifted against its anions towards +x, and B's towards −x, and at a 90° wall both towards +z as well. A row is a line of atoms along x.", "in_r²SCAN+rVV10": {"single_domain": {"lattice_Å": {"a": 3.272, "c": 5.099}, "tensile_stress_GPa": {"a": 12.1, "c": 0.0}, "change_of_polarisation_as_the_wall_passes_by_Berry_phases_µC_per_cm2": 246.8}, "expansion_across_the_wall_pm": 5, "offset_of_A's_cation_lattice_from_B's_along_x_and_y_pm": [68, 0], "rows_across_the_wall": {"columns": "element, height above the wall (Å), shift along x (Å) from the middle of its three anions in the basal plane and the two along c", "rows": ["Ga -4.7 -0.592", "Ga -3.8 -0.597", "Ga -1.9 -0.589", "Ga -0.9 -0.472", "Ga 0.9 0.472", "Ga 1.9 0.589", "Ga 3.8 0.597", "Ga 4.7 0.592", "Ga 6.6 0.593"]}, "bonds_and_charges": {"about": "An ion's neighbours are the counter-ions within 1.27 times the mean of its three shortest bonds.", "in_a_domain": {"Ga": {"ions_by_number_of_neighbours": {"4": 2}, "shortest_mean_longest_bond_Å": [1.957, 1.974, 1.981], "least_and_most_Bader_charge": [1.66, 1.66]}, "N": {"least_and_most_Bader_charge": [-1.66, -1.66]}}, "within_2.9_Å_of_the_wall": {"Ga": {"ions_by_number_of_neighbours": {"4": 4}, "shortest_mean_longest_bond_Å": [1.952, 1.971, 1.991], "least_and_most_Bader_charge": [1.65, 1.67]}, "N": {"least_and_most_Bader_charge": [-1.67, -1.65]}}, "the_same_at_the_top_of_the_step": {"Ga": {"ions_by_number_of_neighbours": {"4": 5}, "shortest_mean_longest_bond_Å": [1.93, 1.987, 2.425], "least_and_most_Bader_charge": [1.64, 1.67]}, "N": {"least_and_most_Bader_charge": [-1.69, -1.65]}}}, "step": {"wall's_area_in_the_cell_Å2": 16.7, "images'_energies_meV": [0, 148, 394, 463, 391, 463, 385, 144, 0], "share_of_the_step's_dipole_by_formal_charges": [0.0, 0.1, 0.23, 0.33, 0.5, 0.67, 0.78, 0.9, 1.0], "furthest_move": "Ga, by 0.65 Å", "order": "The cell's 2 moving rows go one after another.", "field_that_would_tilt_every_image_below_the_start_to_first_order_MV_per_cm": 24.0}}, "in_r²SCAN": {"lattice_Å": {"a": 3.279, "c": 5.111}, "tensile_stress_GPa": {"a": 12.0, "c": 0.0}, "change_of_polarisation_as_the_wall_passes_by_Berry_phases_µC_per_cm2": 246.3}, "in_PBEsol": {"lattice_Å": {"a": 3.278, "c": 5.11}, "tensile_stress_GPa": {"a": 11.4, "c": 0.0}, "change_of_polarisation_as_the_wall_passes_by_Berry_phases_µC_per_cm2": 246.4}, "band_edges": {"about": "On the k-mesh, with the potentials lined up in the middles of the domains.", "r²SCAN+rVV10": {"gap_of_a_single_domain_eV": 1.976, "gap_of_the_cell_with_walls_eV": 1.942, "shifts_of_its_valence_and_conduction_edges_eV": [0.04, 0.0]}, "HSE06": {"gap_of_a_single_domain_eV": 2.8, "gap_of_the_cell_with_walls_eV": 2.767, "shifts_of_its_valence_and_conduction_edges_eV": [0.04, 0.0]}}, "structure_in_r²SCAN+rVV10": {"about": "The atoms within 5.5 Å of the plane where the domains were joined, in Å.", "cell": [[5.099, 0.0, 0.0], [0.0, 3.272, 0.0], [0.0, 1.636, 25.609]], "atoms": ["Ga -0.261 1.636 -4.739", "N 2.881 1.636 -4.744", "Ga 2.285 0.000 -3.806", "N 0.331 0.000 -3.797", "Ga -0.259 0.000 -1.897", "N 2.887 0.000 -1.913", "Ga 2.308 1.636 -0.994", "N 0.321 1.636 -0.982", "Ga 0.395 1.636 1.007", "N 2.382 1.636 0.995", "Ga 2.962 3.273 1.910", "N -0.185 3.273 1.926", "Ga 0.418 3.273 3.819", "N 2.372 3.273 3.810", "Ga 2.964 1.637 4.753", "N -0.178 1.636 4.757"]}, "run_times": ["r²SCAN+rVV10 relaxation of the unit cell in our DFT code, with starts or steps proposed by the learned potential PET-MAD, and its Berry phases, 2 runs (4 atoms): 25 to 32 s each on 8 vCPUs (AMD EPYC).", "r²SCAN+rVV10 relaxations and elastic bands of a clean wall in our DFT code, with starts or steps proposed by the learned potential PET-MAD (36 atoms): 298 s on 8 vCPUs (AMD EPYC).", "r²SCAN+rVV10 single points in our DFT code, with a search for lower electronic states (36 atoms): 41 s on 8 vCPUs (AMD EPYC).", "LDA relaxation of the unit cell in our DFT code, with starts or steps proposed by the learned potential PET-MAD, and its Berry phases, 2 runs (4 atoms): 28 to 38 s each on 8 vCPUs (AMD EPYC).", "LDA single points in our DFT code, with a search for lower electronic states (36 atoms): 29 s on 8 vCPUs (AMD EPYC).", "HSE06 relaxation of the unit cell in our DFT code, with starts or steps proposed by the learned potential PET-MAD, 2 runs (4 atoms): 28 to 29 s each on 8 vCPUs (AMD EPYC).", "HSE06 single points in our DFT code, with a search for lower electronic states (36 atoms): 31 s on one H200.", "r²SCAN relaxation of the unit cell in our DFT code, with starts or steps proposed by the learned potential PET-MAD, and its Berry phases, 2 runs (4 atoms): 25 to 29 s each on 8 vCPUs (AMD EPYC).", "r²SCAN relaxations and elastic bands of a clean wall in our DFT code, with starts or steps proposed by the learned potential PET-MAD (36 atoms): 314 s on 8 vCPUs (AMD EPYC).", "r²SCAN single points in our DFT code, with a search for lower electronic states (36 atoms): 33 s on 8 vCPUs (AMD EPYC).", "PBEsol relaxation of the unit cell in our DFT code, with starts or steps proposed by the learned potential PET-MAD, and its Berry phases, 2 runs (4 atoms): 22 to 34 s each on 8 vCPUs (AMD EPYC).", "PBEsol relaxations and elastic bands of a clean wall in our DFT code, with starts or steps proposed by the learned potential PET-MAD (36 atoms): 236 s on 8 vCPUs (AMD EPYC).", "PBEsol single points in our DFT code, with a search for lower electronic states (36 atoms): 33 s on 8 vCPUs (AMD EPYC)."]}